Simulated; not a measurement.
{"formula": "SrMg3SiN4", "space_group": "I4_1/a", "property": "the band gap in LAK, TASK, mTASK or HLE17, semilocal stand-ins for a hybrid", "method": {"name": "a meta-GGA made for gaps, starting from the crystal as relaxed in r²SCAN", "program": "VASP 6.6.1", "settings": {"functional": "TASK"}, "run_in": "TASK", "in_general": "Each meta-GGA is self-consistent on the ground state's structure and magnetic order, without spin–orbit coupling. Against measured gaps, our mean signed errors for s–p semiconductors and for insulators over 4.5 eV were: TASK +0.1 and −0.5 eV, mTASK +0.4 and +0.5, LAK −0.2 and −2.4, HLE17 −0.3 and −1.7, and r²SCAN −0.6 and −2.5. All were low for oxides with empty d shells, and TASK averaged −0.7 in oxides and fluorides. VASP gives the levels, and our own scripts find the band edges. Any check in GPAW calls Libxc through a wrapper of our own for LAK and HLE17, and makes some of its PAW files afresh."}, "structure": {"origin_choice": 2, "cell": {"a": 11.519, "c": 13.543}, "sites": [["Sr", "16f", 0.2393, 0.0113, 0.3248], ["Mg", "16f", 0.0032, 0.3898, 0.8204], ["Mg", "16f", 0.0213, 0.4104, 0.5604], ["Mg", "16f", 0.0264, 0.4044, 0.0621], ["Si", "16f", 0.0358, 0.427, 0.3064], ["N", "16f", 0.0436, 0.096, 0.4171], ["N", "16f", 0.0531, 0.0767, 0.2001], ["N", "16f", 0.0804, 0.0749, 0.6856], ["N", "16f", 0.0934, 0.086, 0.9485]], "relaxed_in": "r²SCAN", "starting_structure": "a measured one from the Crystallography Open Database"}, "values": {"band_gap_in_TASK_in_eV": 4.24, "excess_of_the_least_direct_gap_over_the_band_gap_in_TASK_in_eV": 0.3}, "notes_on_the_results": {"notes": ["Band gap in TASK, by VASP, on the structure that r²SCAN gave: 4.24 eV, indirect, from a point near k = (0.08, 0, 0.92) to Γ. The least direct gap is 4.54 eV, at a point near k = (0, 0, 0.33). Here k is in the reciprocal axes of the conventional cell.", "Band gap in r²SCAN itself, by our DFT code in the ground state: 3.16 eV, indirect, from a point near k = (0, 0, 0.83) to Γ."]}, "run_times": {"this_calculation": ["VASP, TASK ground state and band-edge search (72 atoms, 16 k-points): 99 min on 16 vCPUs (Intel Xeon)."]}}